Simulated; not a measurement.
{"formula": "LaYTe2", "space_group": "R-3m", "property": "orbital make-up of the electronic states", "method": {"name": "r²SCAN+rVV10, with Löwdin's projections of the states", "program": "our DFT code", "known_error": "In our tests on 61 crystals, our DFT code and VASP agreed within 0.05 eV on a centre and 1 point on a share nine times in ten, but another choice of orbitals often changes a share by 10 to 60% of itself, and typically moves a centre by 0.1 eV, or by 0.3 for an early metal's d and 0.7 for a metal's p."}, "notes": ["Our DFT code projects the states on free atoms' orbitals, made orthogonal by Löwdin's method, and our own script averages over energy, so counts and shares are approximate.", "A shell's centre is the mean energy of the middle 80% of its filled states, over all its element's atoms, and its marks are the means around their 10% and 90% points. Its count includes its share of the bonds, so a formally empty shell has one too.", "Energies are from the Fermi level, and states are counted down to −12 eV, or −17 for La 5d, Y 4d, Te 5s and Te 5p. A shell may have gaps between its marks, so its centre is a mean and needn't be a level. Weight in a distant band can pull a mark far out, and the centre too.", "Densities of states are of both spins, and are converged to about 5%, except beside narrow peaks and in dips. Those at the Fermi level are averaged over about 0.1 eV, so beside a steep edge they take in its tail.", "The rest of the states lies in shells that aren't named, such as most elements' outer s, or in no orbital, as between the atoms. Most metals' empty p shells aren't projected on, so their neighbours' counts and shares take in part of that weight.", "The d shells of La and Y are wide enough to take in part of the neighbours' states, so their weight in the filled states and at the Fermi level can be too high.", "The f shell of La is empty in the free atom, so its count is mixed in from other states, and its weight in the filled states and at the Fermi level depends much on the projection.", "These states are calculated without spin–orbit coupling, which would split Te 5p."], "structure": {"cell": {"a": 4.421, "c": 22.134}, "sites": [["La", "3a", 0, 0, 0], ["Y", "3b", 0, 0, 0.5], ["Te", "6c", 0, 0, 0.2443]], "relaxed_in": "r²SCAN+rVV10", "starting_structure": "a calculated one from the Alexandria database"}, "values": {"filled_shells": {"La 5d": {"electrons_per_atom": 2.3, "centre_eV": null, "lower_mark_eV": null, "upper_mark_eV": -0.3}, "La 4f": {"electrons_per_atom": 0.2, "centre_eV": -1.87, "lower_mark_eV": -4.5, "upper_mark_eV": -0.1}, "Y 4d": {"electrons_per_atom": 2.2, "centre_eV": null, "lower_mark_eV": null, "upper_mark_eV": -0.3}, "Te 5s": {"electrons_per_atom": 1.6, "centre_eV": -12.62, "lower_mark_eV": -12.9, "upper_mark_eV": -12.4}, "Te 5p": {"electrons_per_atom": 4.4, "centre_eV": -4.35, "lower_mark_eV": -5.5, "upper_mark_eV": -3.5}}, "states_at_the_fermi_level_per_eV_per_atom": 0.6, "mean_states_per_eV_per_atom_in_ranges_from_the_fermi_level": {"−1.5 to 0 eV": 0.32, "−0.3 to 0 eV": 0.55, "0 to 0.3 eV": 0.69, "0 to 1.5 eV": 1.99}, "shares_at_the_fermi_level_percent": {"La 5d": 40, "Y 4d": 35, "La 4f": 10, "Te 5p": 6, "Te 5s": 1, "the rest": 7}, "states_at_the_fermi_level_per_eV_per_atom_of_its_element": {"La 5d": 0.97, "La 4f": 0.25, "Y 4d": 0.84, "Te 5s": 0.007, "Te 5p": 0.077}}, "ground_state": {"method": "r²SCAN+rVV10", "program": "our DFT code", "energy_above_hull_meV_per_atom": 11, "magnetic_order": "none"}, "notes_on_the_results": {"notes": ["Part of La 5d lies far down, among the s bands, which pull its lower mark down to −8.7 eV, and can pull its centre too, which comes out at −3.08 eV, so neither is given as a value.", "Part of Y 4d lies far down, among the s bands, which pull its lower mark down to −9.0 eV, and can pull its centre too, which comes out at −3.31 eV, so neither is given as a value.", "Within 1.5 eV of the Fermi level the density of states, per eV and atom and averaged over about 0.1 eV, is highest (6.42) at +1.45 eV. Within 1.5 eV of the Fermi level it is lowest (0.099) at the lower end of that range."]}, "run_times": {"this_property": ["Our DFT code, r²SCAN+rVV10 single point with density of states (4 atoms, 10×10×10 k-mesh, 17×17×17 k-mesh for the density of states): 11 s on 16 vCPUs (AMD EPYC)."]}}